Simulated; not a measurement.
{"formula": "BiAlO3", "space_group": "R3c", "property": "Bader charges", "method": {"name": "r²SCAN, with Bader's analysis of the density", "program": "our DFT code", "known_error": "In our tests on over 100 crystals, our DFT code's and VASP's mean charges of an element differed by 0.01 e in the median, and by about 0.3 e at most, in perchlorates, where our DFT code's match a calculation with all the electrons."}, "notes": ["A Bader charge is not an oxidation state: in a salt it's usually smaller, and in an alloy it also counts how the atoms share the space.", "Our own script averages the atoms' charges, and gives any maximum of the density on a bond between two like atoms of a non-metal or metalloid to those atoms.", "The values leave out spin–orbit coupling.", "The remaining notes are on the crystal's structure and ground state.", "The measured crystal that matches it was made under high pressure, and may be only metastable at normal pressure.", "A real form can lie above another if it is made at high pressure or temperature. DFT can also misrank two forms, as r²SCAN puts rutile above anatase, and hcp Co above bcc.", "With spin–orbit coupling a gap in r²SCAN is usually too narrow, so it needn't be nearer the real one than the gap without."], "caution": "The crystal's structure or ground state is in some doubt; see the notes after the results.", "structure": {"cell": {"a": 5.373, "c": 13.357}, "sites": [["Bi", "6a", 0, 0, 0], ["Al", "6a", 0, 0, 0.2241], ["O", "18b", 0.1353, 0.3445, 0.295]], "relaxed_in": "r²SCAN", "starting_structure": "a measured one from the Crystallography Open Database"}, "values": {"mean_charges_e": {"Bi": 1.96, "Al": 2.59, "O": -1.52}, "mean_basin_volumes_Å3": {"Bi": 16.5, "Al": 3.2, "O": 12.0}}, "ground_state": {"method": "r²SCAN", "program": "our DFT code", "energy_above_hull_meV_per_atom": 53, "magnetic_order": "none"}, "notes_on_the_results": {"notes": ["The remaining notes are on the crystal's structure and ground state.", "Another structure of this formula, one built by analogy with a form of BiGaO₃, in space group Pcca, lies 7 meV per atom below the crystal.", "Without spin–orbit coupling, a wide gap in r²SCAN of an oxide of Bi is typically within about 10% of the measured edge of absorption."]}, "run_times": {"this_property": ["Our DFT code, r²SCAN single point with Bader charges (10 atoms, 7×7×7 k-mesh): 30 s on 4 vCPUs (Intel Xeon)."]}}